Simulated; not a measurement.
{"formula": "TiMn2B4", "space_group": "Immm", "property": "magnetocrystalline anisotropy and orbital moments", "method": {"name": "r²SCAN with spin–orbit coupling, in the projected form, by second variation, summed by tetrahedra", "program": "dft", "known_error": "On 20 ferromagnetic metals in our tests, given their measured structures and orders, it had the measured easy direction for 16 and the anisotropy constant within a factor of two for 10, but another order can reverse its sign. r²SCAN has no unique form for spins that can tilt. On 60 random magnets with small cells, in the DFT code but with smearing, older PAW data and coarser k-meshes, the spin–orbit part in its multicollinear form, which we trust less, differed from the projected form's by a median of 21%, and had the other sign for 6. In the projected form, second variation came within 10% of self-consistent runs for 56 of the 58 of those that had both."}, "notes": ["The anisotropy field is 2K/M, the magnetic hardness is √(K/μ₀M²), and the bound on the energy product is for a coercivity as large as that field.", "The anisotropy is for 0 K, and includes the dipolar energy. We haven't tested the orbital moments against measurements.", "An element's sites are numbered as they come in the structure.", "The remaining notes are on the crystal's structure and ground state.", "r²SCAN can give a metal moments that are too large, or that the real one lacks, and can choose the wrong order."], "structure": {"cell": {"a": 2.978, "b": 3.111, "c": 12.845}, "sites": [["Ti", "2a", 0, 0, 0], ["Mn", "4j", 0.5, 0, 0.1874], ["B", "4i", 0, 0, 0.4313], ["B", "4j", 0.5, 0, 0.3573]], "relaxed_in": "r²SCAN", "starting_structure": "a calculated one, made by putting other elements into a structure from the Materials Project or the Crystallography Open Database and relaxing it with the learned potential PET-OMat"}, "values": {"anisotropy_constant_MJ_per_m3": 0.62, "anisotropy_energy_meV_per_magnetic_atom": 0.12, "easy_axis": "a", "hard_axis": "c", "direction_is_clear_of_the_k_point_error": true, "anisotropy_field_T": 1.7, "magnetic_hardness_parameter": 0.98, "bound_on_the_energy_product_kJ_per_m3": 164, "spin_magnetisation_T": 0.91, "orbital_moments_μB": {"spins along a": {"Ti": -0.01, "Mn": 0.016}, "spins along b": {"Ti": -0.009, "Mn": 0.018}}}, "ground_state": {"method": "r²SCAN", "program": "dft", "energy_above_hull_meV_per_atom": 31, "magnetic_order": "ferromagnetic"}, "notes_on_the_results": {"notes": ["Spin–orbit coupling is added to the collinear state by second variation. In r²SCAN the spin moments within atomic spheres are Ti −0.04, Mn 2.36, B2 −0.08 μB.", "The easiest direction is a. Spins along b cost 0.116 meV per magnetic atom more, and along c, the hardest, 0.175. The barrier between the first two is K = 0.62 MJ/m³, to within about 0.01 from the k-points and how they are summed.", "In meV per magnetic atom, the energy along b less that along a is made of +0.116 from spin–orbit coupling in second variation with smearing, +0.000 from removing the smearing and +0.000 from the dipolar fields between the atoms (without a sample's shape). Half the change in each element's spin–orbit energy is Ti +0.005, Mn +0.109, B +0.000. That splits what two elements cause together equally between them, and would add up to the first part if second order were exact.", "Orbital moments are means over a site's atoms, projected on orthogonalised (Löwdin) atomic orbitals, in second variation, and positive where parallel to the atom's spin.", "The dipolar part is summed over the spin density of the run without spin–orbit coupling. It leaves out each atom's field on itself, taking an atom to be all the points that lie nearest to it. With touching spheres as the atoms, it would be +0.002 meV per magnetic atom, in place of +0.000.", "In its projected form, r²SCAN sees the spin density only along the direction that is being tested, so a tilt of the spins away from that direction has no exchange field.", "The finest k-mesh has 5,400 points. The directions' energies are summed on it by tetrahedra, which have no smearing but converge more slowly with the k-mesh. The density, the spin and orbital moments and the elements' shares have a Gaussian smearing of 0.1 eV. The PAW data and the cutoff, of 528 eV, are the defaults of the DFT code."]}, "run_times": {"this_property": ["r²SCAN single point (7 atoms, 675 k-points, spin-polarised): 11 s on 4 vCPUs (Intel Xeon).", "NumPy and SciPy, dipolar sum over the spin density: 3 s on 4 vCPUs (Intel Xeon).", "r²SCAN single point with force-theorem magnetic anisotropy, continued from the converged state (7 atoms, 675 k-points, 5,400-point k-mesh for the non-self-consistent bands, spin-polarised): 2.1 min on 4 vCPUs (Intel Xeon).", "Together these used 9.3 vCPU-minutes."]}}